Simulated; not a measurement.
{"formula": "CsRbCo2Br8", "space_group": "P-1", "property": "refractive index and optical absorption", "method": {"name": "r²SCAN+U+rVV10 by independent particles, moved to HSE06's gap, without excitons, local fields, phonons or spin–orbit coupling", "program": "dft", "known_error": "We have no test on magnets, and in our tests on 54 other crystals with direct gaps over 1.2 eV, it missed the refractive index measured below the gap by 3% on average."}, "notes": ["In a magnet one shift for all transitions is crude, and those within an ion's own shell, which colour many such crystals, are missing.", "The onsets share the error of HSE06's gap. In our tests on 44 magnetic insulators of 3d metals, HSE06 missed the measured gap, mostly an edge of absorption, by 0.7 eV on average, and was usually too wide.", "The remaining notes are on the crystal's structure and ground state.", "In our tests on five chlorides and bromides, the gap in r²SCAN with a U was up to 1.5 eV too narrow.", "r²SCAN+U+rVV10 can choose the wrong magnetic order, or give one to a crystal that really has none.", "With a U, an order of the d orbitals can distort a crystal far more than it really does."], "values": {"refractive_index_at_long_wavelengths": 1.95, "electronic_permittivity": 3.8, "refractive_index_at_589_nm": 2.35, "refractive_index_at_589_nm_by_polarisation": {"nearly perpendicular to the ac plane": 2.24, "at 6° from c": 2.36, "at 15° from a": 2.45}, "birefringence_at_long_wavelengths": 0.052, "birefringence_at_589_nm": 0.208, "abbe_number": null, "onset_of_direct_absorption_at_1_per_μm_eV": 2.22, "onset_above_band_gap_eV": 0.03, "onset_of_direct_absorption_at_10_per_μm_eV": 2.28, "direct_absorption_at_589_nm_per_μm": 0, "efficiency_of_an_ideal_solar_cell_0.5_μm_thick_by_direct_absorption_percent": 17.8}, "structure": {"cell": {"a": 6.92, "b": 7.172, "c": 10.463, "alpha": 90.52, "beta": 108.64, "gamma": 118.84}, "sites": [["Cs", "1a", 0, 0, 0], ["Rb", "1g", 0, 0.5, 0.5], ["Co", "2i", 0.472, 0.7434, 0.2228], ["Br", "2i", 0.1377, 0.9682, 0.6893], ["Br", "2i", 0.2704, 0.8563, 0.3126], ["Br", "2i", 0.3238, 0.6612, 0.9849], ["Br", "2i", 0.4516, 0.4347, 0.3031]], "relaxed_in": "r²SCAN+U+rVV10 (U = 2.3 eV on Co)", "starting_structure": "a calculated one from the Alexandria database"}, "ground_state": {"method": "r²SCAN+U+rVV10", "program": "dft", "energy_above_hull_meV_per_atom": 130, "magnetic_order": "antiferromagnetic"}, "notes_on_the_results": {"notes": ["Every transition is moved up by 0.85 eV, which makes the least direct gap 2.22 eV, as in HSE06. The band gap in HSE06 is 2.18 eV, and without phonons nothing is absorbed between the two.", "The transition across r²SCAN+U+rVV10's least direct gap is weak: its Kane energy 2|p|²/m is 0.01 eV, as a mean over polarisations. No transition at that point up to 3.0 eV higher has a mean Kane energy of 1 eV. But absorption is strong just above that gap, so the transition across the least direct gap doesn't describe the edge.", "The polarisations' onsets lie close together: their spread, from where one reaches 1 per μm to where all do, is 0.01 eV.", "Up to 9 eV, the mean ε₂, smoothed by 0.1 eV, has peaks of 4.2 at 2.7 eV, 1.5 at 4.5 eV, 1.6 at 5.6 eV and 1.2 at 7.1 eV.", "The mean index rises by 0.3128 from 656 to 486 nm, for an Abbe number of 4.3, which doesn't count, since the crystal absorbs at or near those wavelengths.", "Sunlight (AM1.5G) offers 10.9 mA/cm² above the band gap of 2.18 eV, of which a film 500 nm thick on a mirror, with no reflection at its front, absorbs 10.3. With only the radiative loss of a perfect absorber with that gap, a film's efficiency would be 17.8%.", "The remaining notes are on the crystal's structure and ground state.", "The crystal's relaxation began in space group R-3 with 12 atoms in the primitive cell, and didn't keep that symmetry."]}, "run_times": {"this_property": ["HSE06 single point with band energies (24 atoms, 12 k-points, bands at 8 k-points, spin-polarised): 1.9 min on 32 vCPUs (Intel Xeon).", "r²SCAN+U+rVV10 single point with independent-particle optics (24 atoms, 54 k-points, 272 bands, k·p interpolation between the k-points, spin-polarised): 7.1 min on 16 vCPUs (Intel Xeon).", "r²SCAN+U+rVV10 single point with independent-particle optics (24 atoms, 54 k-points, 1 k-point for the optics, 60 empty bands, spin-polarised): 75 s on 16 vCPUs (AMD EPYC).", "Together these used 3.2 vCPU-hours."]}}